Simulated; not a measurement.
{"formula": "RaPb2I6", "space_group": "C2/m", "property": "one free layer's structure and bands, and the energy to peel it off the crystal", "method": {"name": "r²SCAN+rVV10, with HSE06 for the gap that is marked so", "program": "dft", "known_error": "In our tests its exfoliation energies lay within the wide scatter of measurements for three crystals and 35% under the one measurement for a fourth, the gaps of 11 monolayers were on average a fifth narrower than tunnelling spectra give on a substrate (which itself narrows them), and the ionisation energies of three dichalcogenides were within 0.15 eV of the usual values on a substrate, so that with the narrow gaps their affinities came out 0.4 to 0.6 eV too large, while wide-gap BN's ionisation energy was 1.5 eV too small. Those tests were all without HSE06."}, "notes": ["Here k is in the reciprocal vectors of the layer's cell.", "The layer's other figures leave out spin–orbit coupling.", "The shortest contact between the crystal's layers is I–I.", "The layer was relaxed with about 14 Å of vacuum between its images, keeping its symmetry, and wasn't tested for distortions or unstable vibrations. Its cell is converged to about 0.3% by its stress, with any steps made between relaxations in fixed cells.", "The space group and the ground state are the bulk crystal's, as are the sizes of the errors in the later notes, though their warnings about the method hold for the layer too.", "The remaining notes are on the crystal's structure and ground state.", "Nearly all the compounds of Ra from which the hull is built are copies of like elements' compounds, so a missing competing phase is likelier than usual.", "Without spin–orbit coupling, the gap in r²SCAN+rVV10 of a halide of Tl or Pb is typically about 10% too narrow.", "With spin–orbit coupling a gap in r²SCAN+rVV10 is usually too narrow, so it needn't be nearer the real one than the gap without."], "caution": "Some of these results are doubtful; see the notes after them.", "values": {"exfoliation_energy_meV_per_Å2": 9.6, "exfoliation_energy_meV_per_atom": 65, "exfoliation_energy_from_a_better_stacking_meV_per_Å2": 10.1, "layer_band_gap_eV": 3.18, "layer_gap_is_direct": false, "layer_least_direct_gap_eV": 3.34, "layer_valence_top_at": "a point near k = (0.24, −0.12)", "layer_conduction_bottom_at": "Γ", "layer_band_gap_hse06_eV": 3.56, "layer_band_gap_with_spin_orbit_eV": 2.44, "layer_ionisation_energy_eV": 6.76, "layer_electron_affinity_eV": 3.57, "layer_magnetic_order": "none", "layer_thickness_between_outermost_nuclei_Å": 3.9, "layer_strain_when_freed_percent": {"least": -1.0, "greatest": -0.8}, "layer_spacing_in_the_crystal_Å": 6.92, "shortest_contact_between_layers_Å": 4.01}, "structure": {"free_layer": {"layer_group_in_its_standard_setting": "c2/m11", "cell": {"a": 4.756, "b": 12.721, "gamma": 100.77}, "columns": ["element", "x", "y", "height_Å"], "atoms": [["Ra", 0.0, 0.0, 0.0], ["Pb", 0.6715, 0.343, -0.03], ["Pb", 0.3285, 0.657, 0.03], ["I", 0.567, 0.134, -1.95], ["I", 0.2232, 0.4464, -1.839], ["I", 0.8788, 0.7576, -1.816], ["I", 0.1212, 0.2424, 1.816], ["I", 0.7768, 0.5536, 1.839], ["I", 0.433, 0.866, 1.95]], "relaxed_in": "r²SCAN+rVV10"}, "bulk_crystal": {"cell": {"a": 19.341, "b": 4.804, "c": 9.056, "beta": 95.49}, "sites": [["Ra", "2a", 0, 0, 0], ["Pb", "4i", 0.3303, 0, 0.6513], ["I", "4i", 0.1629, 0, 0.5934], ["I", "4i", 0.181, 0, 0.1096], ["I", "4i", 0.497, 0, 0.721]], "relaxed_in": "r²SCAN+rVV10", "starting_structure": "a guess, made by putting other elements into another crystal's structure, with its cell estimated from like compounds, by learned potentials and a fit to DFT's volumes"}}, "ground_state": {"method": "r²SCAN+rVV10", "program": "dft", "energy_above_hull_meV_per_atom": 59, "magnetic_order": "none"}, "notes_on_the_results": {"notes": ["By an estimate from runs of rigid layers, the crystal would gain 0.4 meV/Å² by sliding its layers to another stacking.", "Where the edges lie is less sure than the gap, since other valleys may come close.", "In HSE06, by the DFT code, at the same positions and without spin–orbit coupling, the layer's gap is 3.56 eV, indirect by 0.17 eV. The crystal's gap in HSE06 is 3.27 eV.", "In the DFT code's r²SCAN+rVV10, the layer's gap is 2.44 eV with spin–orbit coupling and 3.18 eV without."]}, "run_times": {"this_property": ["r²SCAN+rVV10 single point, 16 runs (9 atoms): from 72 s (40 k-points) to 2.7 min (10 k-points, cell with vacuum) on 4 vCPUs (Intel Xeon), summing to 24 min.", "r²SCAN+rVV10 relaxation in a fixed cell, 4 runs (9 atoms, 10 k-points, cell with vacuum): from 60 s (3 steps) to 1.7 min (5 steps) on 16 vCPUs (Intel Xeon), summing to 4.8 min.", "r²SCAN+rVV10 single point with band energies, 4 runs (9 atoms, 10 k-points, cell with vacuum): from 55 s to 82 s (both of those: bands at 72 k-points) on 16 vCPUs (Intel Xeon), summing to 4.3 min.", "HSE06 single point with band energies, 2 runs (9 atoms): 21 s (5 k-points, bands at 3 k-points, cell with vacuum) and 24 s (25 k-points, bands at 7 k-points) on 32 vCPUs (Intel Xeon).", "r²SCAN+rVV10+SOC single point with band energies, 2 runs (9 atoms, 10 k-points, cell with vacuum): 6.0 min (bands at 13 k-points) and 81 min (with a search for the band edges over many further k-points) on 16 vCPUs (Intel Xeon).", "Together these used 28 vCPU-hours."]}}